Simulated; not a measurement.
{"material": "amorphous SiO₂/largely crystalline HfO₂ with an oxide layer of 50% Lu and 50% Tl", "family": "dipole layers between amorphous silica and largely crystalline hafnia", "design": {"dopant": "Tl", "codopant": "Lu", "share": 50}, "added_cations_1e14_per_cm2": {"Lu": 3.63, "Tl": 3.63}, "method": "Learned potentials made this structure. NEP89 quenched the two films, and PET-MAD relaxed them, and then, with every mass set to 25 u, melted the middle of the stack at 5000 K, held it at 3200 K for 4.5 ps, cooled it to 1400 K in 9 ps and then to 100 K, and relaxed it. r²SCAN at 500 eV (PAW, Γ point, dipole correction) then relaxed it for up to 12 steps, towards 0.12 eV/Å. Atoms tagged 0 stayed where the potentials put them, and those tagged 2 moved as one body. The undoped stacks' and crystalline oxides' values were calculated beforehand in the DFT code, with the same PAW files. A threshold shift is the vacuum step of a blank, which is the same stack with a layer of HfO₂, less this stack's.", "check_against_measurements": "This method missed its check: for six elements, differences between mean shifts were 0.32 V off, where 0.25 was allowed and predicting no change gives 0.44. That supports a large change's direction, and not its size. The other quantities are unchecked. No measured shift was compared for Lu. No measured shift was compared for Tl.", "limits": "There is no silicon channel, gate metal or fixed charge, and the layer was put at the interface by hand. The potentials have no explicit long-range electrostatics. PET-MAD's energies favour large dipoles more than r²SCAN's do, so it probably exaggerates differences between layers. The slab's free faces can set its gap. The melt's height is fixed by an assumed volume for each oxide, which the added thickness mostly repeats.", "note": "This is one small glass. Its step scatters from glass to glass by 0.6 to 1.2 V, depending on the layer, so only the mean of many is a prediction. A state's shares are as the DFT code divides it among the atoms, and another division would give other shares.", "zero_of_the_shifts": "The blank only adds HfO₂ to HfO₂, which should shift nothing, yet its vacuum step lies 0.26 ± 0.05 V from that of the stack with no layer, for an unknown cause. So the zero of these shifts is unsure by about that much, and those from the blank were mostly more negative than the measured ones.", "threshold_shift_of_all_cells_V": {"mean": -0.734, "standard_error": 0.084, "cells": 125, "mean_from_the_stack_with_no_layer": -0.454}, "r2SCAN": {"vacuum_step_hafnia_less_silica_eV": 0.467, "slab_gap_eV": 3.729, "highest_filled_state_shares": {"O": 0.95, "Si": 0.0, "Hf": 0.05, "Lu": 0.0, "Tl": 0.0}, "lowest_empty_state_shares": {"O": 0.36, "Si": 0.01, "Hf": 0.06, "Lu": 0.07, "Tl": 0.49}, "threshold_shift_V": -2.39, "largest_force_left_eV_per_angstrom": 0.062, "dopants": {"Lu": {"effective_coordination_number": 4.91, "oxygen_bond_angstrom": 2.178, "share_of_its_oxygens_on_Si": 0.38, "share_of_its_oxygens_on_Hf": 0.67}, "Tl": {"effective_coordination_number": 3.13, "oxygen_bond_angstrom": 2.643, "share_of_its_oxygens_on_Si": 0.57, "share_of_its_oxygens_on_Hf": 0.57}}, "Si_O_Si_bridges": 41, "oxygens_on_one_Si": 14, "O_O_bonds": 0}, "structure_from_the_learned_potentials": {"cell_angstrom": [10.5, 10.5, 29.0], "elements": "O O O O O Si O Si O O O O Si O Si O Si O Si O O O O Si O Si Si Si O Si O O O Si O Si Si O Si Si O O Si O O Si O Si O O O O O O O Si Si O O O O Si O O O O O O Si O O Si O O O O Hf O Hf Hf Hf Hf O O O O O O O Hf O O O O O O Hf O Hf Hf O O O O O O Hf O O O O Hf O Hf O O O Hf O Hf O O O O Hf O O O O O Hf Hf Hf O O Hf Hf O O Hf O Hf Hf Hf Lu O Lu O O Lu O O Lu Tl Tl Tl O Tl O O", "tags": "1110100010101001100111111110100100011111110100100011001110100000010000101121112222212122212111212212111121221121212122222211221222121111121121121111111111111111", "positions_angstrom": [[5.11, 1.277, 10.355], [2.368, 7.751, 9.916], [6.448, 7.941, 11.813], [7.817, 4.798, 7.996], [8.662, 3.069, 11.751], [1.522, 1.25, 6.245], [5.402, 3.393, 7.739], [4.64, 0.647, 6.376], [9.746, 7.83, 16.475], [2.52, 8.545, 5.425], [4.221, 4.023, 9.813], [1.077, 5.396, 6.726], [4.815, 10.499, 9.398], [9.558, 6.74, 7.957], [8.636, 4.002, 6.84], [9.565, 0.971, 9.33], [2.177, 8.268, 11.48], [3.071, 0.876, 6.131], [10.462, 2.067, 8.598], [8.32, 9.152, 10.322], [3.474, 9.138, 11.899], [7.438, 6.918, 9.446], [0.79, 9.019, 11.657], [8.562, 4.678, 11.657], [9.065, 0.73, 12.868], [2.081, 1.981, 17.952], [6.989, 8.247, 10.341], [1.106, 8.886, 6.142], [4.472, 5.602, 12.447], [4.436, 5.568, 5.744], [0.708, 10.421, 5.682], [0.685, 3.019, 9.767], [4.964, 9.688, 5.742], [10.241, 6.297, 6.538], [1.336, 2.779, 5.639], [9.63, 4.783, 14.344], [2.822, 5.405, 12.821], [0.57, 2.225, 12.276], [4.358, 2.656, 10.753], [9.516, 2.245, 12.885], [2.39, 6.96, 12.516], [9.217, 5.164, 10.248], [2.011, 4.146, 6.272], [0.447, 5.158, 15.107], [1.316, 8.785, 7.769], [4.153, 4.334, 8.224], [2.835, 2.177, 11.033], [5.995, 3.208, 6.214], [0.04, 7.7, 5.76], [4.352, 5.691, 7.365], [1.955, 4.469, 11.806], [1.719, 9.158, 17.984], [7.597, 3.036, 6.109], [9.241, 5.176, 5.87], [3.218, 10.128, 9.368], [1.469, 3.037, 11.183], [5.702, 4.496, 12.716], [9.753, 3.099, 7.581], [9.545, 5.325, 12.782], [5.626, 4.54, 5.35], [3.855, 8.33, 7.664], [4.02, 8.399, 6.034], [4.667, 7.1, 5.298], [5.421, 1.825, 5.61], [1.115, 1.322, 7.79], [5.83, 9.241, 9.595], [2.792, 3.655, 7.625], [5.012, 0.698, 7.96], [2.661, 8.774, 8.686], [3.067, 4.83, 5.23], [6.998, 5.046, 11.878], [8.626, 5.834, 8.925], [2.037, 3.049, 16.703], [9.013, 3.201, 19.037], [2.178, 2.038, 23.769], [5.998, 4.299, 14.253], [3.877, 9.968, 19.337], [2.266, 3.011, 19.258], [7.427, 8.436, 23.342], [2.176, 5.85, 22.247], [0.427, 8.437, 23.345], [0.427, 3.186, 23.344], [7.428, 6.963, 21.954], [7.333, 8.094, 18.946], [0.426, 9.688, 21.76], [2.894, 4.986, 14.35], [0.428, 1.714, 21.954], [5.678, 7.291, 23.768], [0.428, 4.437, 21.761], [3.257, 8.887, 16.21], [9.175, 9.73, 23.715], [5.636, 5.714, 20.073], [7.55, 3.132, 16.585], [7.343, 0.785, 18.039], [9.176, 2.038, 23.768], [4.405, 8.939, 14.642], [3.928, 8.436, 23.345], [7.426, 1.713, 21.954], [2.066, 5.013, 16.231], [5.676, 5.849, 22.246], [9.464, 3.148, 14.236], [7.584, 5.652, 17.933], [9.114, 5.713, 20.047], [9.385, 0.597, 15.995], [2.177, 7.289, 23.77], [9.371, 9.424, 18.331], [5.676, 0.6, 22.244], [9.177, 7.289, 23.77], [3.348, 0.964, 17.869], [3.589, 5.356, 17.998], [3.925, 4.436, 21.763], [9.129, 7.227, 18.352], [7.426, 9.687, 21.758], [2.039, 7.02, 18.64], [3.925, 9.686, 21.761], [3.674, 7.939, 19.403], [2.174, 9.731, 23.718], [2.176, 0.601, 22.245], [0.427, 6.964, 21.955], [9.177, 0.601, 22.243], [5.677, 2.04, 23.769], [5.676, 4.481, 23.72], [0.298, 7.765, 19.495], [9.232, 0.426, 20.207], [7.427, 3.185, 23.345], [3.927, 1.714, 21.955], [0.708, 5.554, 17.861], [3.926, 6.962, 21.958], [7.425, 4.436, 21.761], [2.174, 4.48, 23.721], [7.389, 4.408, 19.544], [9.177, 5.85, 22.245], [3.986, 4.271, 19.613], [5.633, 6.439, 16.282], [4.748, 9.225, 17.562], [0.084, 9.681, 16.575], [0.433, 9.858, 19.641], [9.176, 4.479, 23.718], [2.176, 0.246, 20.17], [7.532, 10.006, 19.529], [5.677, 9.731, 23.717], [8.799, 1.89, 17.414], [6.834, 4.944, 15.985], [3.927, 3.185, 23.346], [9.763, 10.312, 11.135], [5.642, 0.123, 20.063], [5.47, 7.081, 18.271], [8.405, 5.592, 15.022], [2.538, 7.079, 16.529], [4.714, 7.856, 12.935], [5.121, 3.125, 12.085], [5.694, 3.344, 19.171], [0.365, 4.296, 19.596], [2.946, 0.655, 13.603], [8.748, 8.014, 14.118], [5.601, 1.078, 16.254], [1.678, 9.812, 15.364], [8.294, 9.839, 7.841], [0.604, 1.165, 18.04], [2.182, 5.612, 20.169]]}, "structure_after_r2SCAN": {"cell_angstrom": [10.5, 10.5, 29.0], "elements": "O O O O O Si O Si O O O O Si O Si O Si O Si O O O O Si O Si Si Si O Si O O O Si O Si Si O Si Si O O Si O O Si O Si O O O O O O O Si Si O O O O Si O O O O O O Si O O Si O O O O Hf O Hf Hf Hf Hf O O O O O O O Hf O O O O O O Hf O Hf Hf O O O O O O Hf O O O O Hf O Hf O O O Hf O Hf O O O O Hf O O O O O Hf Hf Hf O O Hf Hf O O Hf O Hf Hf Hf Lu O Lu O O Lu O O Lu Tl Tl Tl O Tl O O", "tags": "1110100010101001100111111110100100011111110100100011001110100000010000101121112222212122212111212212111121221121212122222211221222121111121121121111111111111111", "positions_angstrom": [[5.097, 1.274, 10.354], [2.38, 7.736, 9.898], [6.426, 7.927, 11.804], [7.817, 4.798, 7.996], [8.64, 3.063, 11.727], [1.522, 1.25, 6.245], [5.402, 3.393, 7.739], [4.64, 0.647, 6.376], [9.672, 7.851, 16.428], [2.52, 8.545, 5.425], [4.216, 4.019, 9.807], [1.077, 5.396, 6.726], [4.806, 10.496, 9.401], [9.558, 6.74, 7.957], [8.636, 4.002, 6.84], [9.558, 0.969, 9.316], [2.197, 8.26, 11.465], [3.071, 0.876, 6.131], [10.462, 2.067, 8.598], [8.303, 9.157, 10.314], [3.514, 9.098, 11.869], [7.437, 6.921, 9.436], [0.824, 9.044, 11.619], [8.531, 4.67, 11.63], [9.029, 0.733, 12.872], [1.99, 1.988, 17.922], [6.976, 8.24, 10.341], [1.106, 8.886, 6.142], [4.442, 5.6, 12.391], [4.436, 5.568, 5.744], [0.708, 10.421, 5.682], [0.675, 3.029, 9.752], [4.964, 9.688, 5.742], [10.241, 6.297, 6.538], [1.336, 2.779, 5.639], [9.603, 4.809, 14.318], [2.802, 5.405, 12.805], [0.532, 2.214, 12.251], [4.33, 2.647, 10.748], [9.479, 2.249, 12.881], [2.352, 6.953, 12.5], [9.219, 5.156, 10.234], [2.011, 4.146, 6.272], [0.444, 5.171, 15.035], [1.316, 8.785, 7.769], [4.153, 4.334, 8.224], [2.807, 2.168, 10.999], [5.995, 3.208, 6.214], [0.04, 7.7, 5.76], [4.352, 5.691, 7.365], [1.933, 4.457, 11.8], [1.638, 9.168, 17.939], [7.597, 3.036, 6.109], [9.241, 5.176, 5.87], [3.206, 10.138, 9.352], [1.445, 3.028, 11.177], [5.677, 4.504, 12.66], [9.753, 3.099, 7.581], [9.483, 5.342, 12.757], [5.626, 4.54, 5.35], [3.855, 8.33, 7.664], [4.02, 8.399, 6.034], [4.667, 7.1, 5.298], [5.421, 1.825, 5.61], [1.115, 1.322, 7.79], [5.822, 9.239, 9.587], [2.792, 3.655, 7.625], [5.012, 0.698, 7.96], [2.661, 8.774, 8.686], [3.067, 4.83, 5.23], [6.955, 5.024, 11.778], [8.626, 5.834, 8.925], [1.979, 3.049, 16.665], [8.919, 3.225, 18.982], [2.082, 2.041, 23.715], [6.009, 4.341, 14.19], [3.784, 9.955, 19.33], [2.183, 3.018, 19.22], [7.331, 8.438, 23.288], [2.08, 5.852, 22.193], [0.331, 8.44, 23.291], [0.332, 3.188, 23.29], [7.332, 6.965, 21.9], [7.235, 8.106, 18.895], [0.33, 9.69, 21.706], [2.904, 4.996, 14.332], [0.332, 1.717, 21.901], [5.582, 7.293, 23.714], [0.332, 4.44, 21.708], [3.162, 8.941, 16.205], [9.079, 9.732, 23.662], [5.544, 5.721, 20.004], [7.472, 3.16, 16.546], [7.238, 0.791, 17.98], [9.08, 2.041, 23.714], [4.31, 9.018, 14.629], [3.832, 8.438, 23.292], [7.33, 1.716, 21.9], [2.037, 5.027, 16.215], [5.58, 5.852, 22.192], [9.425, 3.173, 14.213], [7.495, 5.677, 17.879], [9.024, 5.733, 19.981], [9.31, 0.622, 15.957], [2.081, 7.292, 23.717], [9.275, 9.43, 18.284], [5.58, 0.603, 22.19], [9.081, 7.291, 23.716], [3.24, 0.946, 17.848], [3.526, 5.346, 17.925], [3.829, 4.438, 21.709], [9.038, 7.252, 18.312], [7.33, 9.689, 21.704], [1.948, 7.038, 18.596], [3.829, 9.688, 21.707], [3.59, 7.926, 19.361], [2.078, 9.733, 23.665], [2.08, 0.603, 22.191], [0.331, 6.966, 21.901], [9.081, 0.604, 22.189], [5.581, 2.042, 23.715], [5.58, 4.484, 23.667], [0.209, 7.781, 19.443], [9.128, 0.443, 20.146], [7.331, 3.188, 23.291], [3.831, 1.716, 21.902], [0.657, 5.552, 17.799], [3.831, 6.965, 21.904], [7.329, 4.439, 21.707], [2.078, 4.483, 23.667], [7.298, 4.43, 19.498], [9.081, 5.852, 22.192], [3.912, 4.293, 19.566], [5.607, 6.505, 16.17], [4.668, 9.228, 17.544], [0.005, 9.718, 16.542], [0.333, 9.875, 19.604], [9.08, 4.482, 23.664], [2.078, 0.248, 20.122], [7.43, 10.018, 19.48], [5.581, 9.734, 23.664], [8.699, 1.897, 17.381], [6.8, 4.981, 15.943], [3.831, 3.188, 23.292], [9.763, 10.321, 11.149], [5.547, 0.138, 20.015], [5.384, 7.108, 18.19], [8.394, 5.619, 15.021], [2.488, 7.11, 16.487], [4.714, 7.844, 12.996], [5.08, 3.115, 12.083], [5.609, 3.355, 19.095], [0.279, 4.299, 19.544], [2.936, 0.658, 13.619], [8.541, 8.094, 14.224], [5.386, 1.328, 16.385], [1.593, 9.862, 15.328], [8.246, 9.866, 7.858], [0.514, 1.178, 18.003], [2.097, 5.624, 20.105]]}, "run_times": ["melt and quench of 2 cells with the learned potential PET-MAD, 64 runs (160 atoms): 1,968 to 5,215 s each on 4 vCPUs (AMD EPYC, Intel Xeon).", "r²SCAN relaxation, 125 runs (160 atoms): 128 to 1,288 s each on 16 vCPUs (AMD EPYC, Intel Xeon).", "HSE06 single point, 4 runs (160 atoms): 514 to 918 s each on 16 vCPUs (AMD EPYC, Intel Xeon)."]}